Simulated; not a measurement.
{"formula": "K2UO2Se2", "space_group": "C2/m", "property": "electric field gradients and quadrupole couplings", "method": {"name": "r²SCAN", "program": "dft", "known_error": "In our tests on 74 crystals, 83 quadrupole couplings of various elements lay typically 10% from the measured ones, and within 25% four times in five, though small ones can be far off."}, "notes": ["The gradients are for atoms at rest. Vzz is the tensor's principal value of largest size. A coupling is the size of eQVzz/h, for the isotope's tabulated quadrupole moment Q (Stone, IAEA, INDC(NDS)-0833, 2021). The gradients are calculated with harder PAW data than usual, which can change the gradients at elements other than U by about a tenth.", "Spin–orbit coupling is left out, which can move the gradients at and beside U. In our tests it moved some heavy elements' by next to nothing, and Bi's in Bi₂Se₃ by over half.", "The remaining notes are on the crystal's structure and ground state.", "The gap in r²SCAN is typically 20 to 30% too narrow, by our tests.", "With spin–orbit coupling a gap in r²SCAN is usually too narrow, so it needn't be nearer the real one than the gap without."], "structure": {"cell": {"a": 12.731, "b": 4.216, "c": 7.569, "beta": 120.9}, "sites": [["K", "4i", 0.1837, 0, 0.7121], ["U", "2a", 0, 0, 0], ["O", "4i", 0.1603, 0, 0.0703], ["Se", "4i", 0.4531, 0, 0.7154]], "relaxed_in": "r²SCAN", "starting_structure": "a guess, made by putting other elements into another crystal's structure, and relaxing or resizing it with learned potentials"}, "values": {"sites": {"K": {"Vzz_1e21_V_per_m2": 0.22, "asymmetry": 0.09, "isotope": "39K", "quadrupole_coupling_size_MHz": 0.317, "highest_NQR_line_MHz": 0.159}, "U": {"Vzz_1e21_V_per_m2": 42.1, "asymmetry": 0.56, "Vzz_axis": "towards a neighbouring O"}, "O": {"Vzz_1e21_V_per_m2": 0.86, "asymmetry": 0.58, "isotope": "17O", "quadrupole_coupling_size_MHz": 0.53, "highest_NQR_line_MHz": 0.15}, "Se": {"Vzz_1e21_V_per_m2": -11.5, "asymmetry": 0.1}}}, "ground_state": {"method": "r²SCAN", "program": "dft", "energy_above_hull_meV_per_atom": 0, "magnetic_order": "none"}, "run_times": {"this_property": ["r²SCAN single point with electric field gradients (7 atoms, 225 k-points, 800 eV cutoff): 62 s on 4 vCPUs (Intel Xeon)."]}}